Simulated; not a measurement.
{"formula": "K3Ag2NiBr9", "space_group": "P2_1/m", "property": "band gap", "method": {"name": "HSE06, without phonons or spin–orbit coupling", "program": "dft", "known_error": "In our tests HSE06 left no gap in two magnets that are measured to have one of about 1 eV or more."}, "notes": ["The calculation keeps the crystal's symmetry, so it could miss a gap that needs orbitals or charges to order, or atoms to pair.", "The remaining notes are on the crystal's structure and ground state.", "r²SCAN+U+rVV10 can choose the wrong magnetic order, or give one to a crystal that really has none.", "With a U, an order of the d orbitals can distort a crystal far more than it really does."], "caution": "The crystal's structure or ground state is in some doubt; see the notes after the results.", "structure": {"cell": {"a": 9.186, "b": 7.299, "c": 12.728, "beta": 90.16}, "sites": [["K", "2e", 0.0076, 0.25, 0.2538], ["K", "2e", 0.3194, 0.25, 0.595], ["K", "2e", 0.6774, 0.25, 0.9062], ["Ag", "2e", 0.1758, 0.25, 0.9205], ["Ag", "2e", 0.8217, 0.25, 0.5785], ["Ni", "2e", 0.5015, 0.25, 0.2507], ["Br", "2a", 0, 0, 0], ["Br", "2c", 0, 0, 0.5], ["Br", "2e", 0.3038, 0.25, 0.1188], ["Br", "2e", 0.7023, 0.25, 0.3807], ["Br", "2e", 0.995, 0.25, 0.7498], ["Br", "4f", 0.3658, 0.5045, 0.8574], ["Br", "4f", 0.3702, 0.0058, 0.3594]], "relaxed_in": "r²SCAN+U+rVV10 (U = 2.4 eV on Ni)", "starting_structure": "a calculated one from the Alexandria database"}, "values": {"band_gap_eV": 0.0, "sizes_of_the_largest_moments_within_atomic_spheres_μB": {"Ni": 1.54, "Ag": 0.2, "Br": 0.17}}, "ground_state": {"method": "r²SCAN+U+rVV10", "program": "dft", "energy_above_hull_meV_per_atom": 46, "band_gap_eV": 0.0, "magnetic_order": "antiferromagnetic"}, "notes_on_the_results": {"notes": ["The remaining notes are on the crystal's structure and ground state.", "The crystal's relaxation began in space group P-3m1 with 15 atoms in the primitive cell, and didn't keep that symmetry.", "The ground state's Fermi level lies about 0.7 eV below a gap of about 1.2 eV, with 8 holes between them for every 60 atoms.", "The crystal comes out as a metal with its U, which suits insulators: a U favours moments, and an order of charges or orbitals that would open a gap can be missed."]}, "run_times": {"this_property": ["HSE06 single point with band energies, 2 runs (60 atoms, 4 k-points, bands at 3 k-points, spin-polarised): 2.2 to 4.2 min each on 32 vCPUs (Intel Xeon).", "PBEsol+U single point, 2 runs (60 atoms, 4 k-points, spin-polarised): 15 to 26 s each on 16 vCPUs (Intel Xeon).", "PBEsol+U search for the lowest filling of the orbitals (60 atoms, 4 k-points, spin-polarised, light settings): 64 s on 16 vCPUs (Intel Xeon).", "Together these used 3.9 vCPU-hours."]}}